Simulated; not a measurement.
{"material": "amorphous Sn₇₉Zn₂₁ oxide", "family": "amorphous oxide semiconductors", "design": {"base": "Sn", "second": "Zn", "second_percent": 21, "third": null, "third_percent": 0, "fourth": null, "fourth_percent": 0}, "nominal_atomic_percent": {"O": 64.16, "Sn": 28.32, "Zn": 7.53}, "method": "One cell of this glass, which learned potentials quenched from the melt and DFT then relaxed. One cell's values scatter about the glass's. Springs kept the hot anions from pairing. So fast a quench leaves more disorder than a real glass has, and the composition may really crystallise or unmix. VASP then calculated the cells in r²SCAN+rVV10 at one k-point, without spin. A cell counts as relaxed if no force is over 0.15 eV/Å. A learned potential proposes how the ions follow a strain or a field, and directions in which it slides are pinned. That can leave one cell's modulus a fifth too high. The moduli are Voigt's averages, an upper bound. Neighbours are counted within 1.32 times the cation's usual distance to its three nearest anions, and their means are over the cations. The mean bond length averages each kind of bond's median. The formation energy is from the elements' crystals and molecules, whose runs had their own cutoff and k-meshes, with no correction. The electrons' responses are plain r²SCAN's. ε∞ is from our DFT code, by perturbation theory on a 3×3×3 mesh, with the cells as VASP had relaxed them. The ions' part of κ is VASP's, with Born charges from a finite field at one k-point. The spectrum is VASP's, of independent electrons on a 3×3×3 mesh, with the empty bands raised by HSE06's shift. Tauc's line is fitted where α is 30,000 to 200,000 per cm, and no gap is given where it ends well below the cells' lowest transitions. The index is at 633 nm, from our DFT code's ε∞, with that spectrum's dispersion.", "check_against_measurements": {"summary": "Against measurements on dense films and bulk glasses of oxides and oxynitrides, this method's mean error, and its root-mean-square error in a change, were: density 1% low and 5% (45 cases); Young's modulus 18% low and 21% (29 cases); index 1% high and 3% (34 cases); dielectric constant κ 3% low and 37% (76 cases); Tauc gap 13% low and 23% (31 cases, and 1 with no value). Over amorphous materials of all sorts, they were 1% high and 2% for 50 bond lengths, and 1% high and 13% for 53 coordination numbers. No formation energy or thermal conductivity was compared. Those cases had ε∞ from VASP's finite field at one k-point, so the index and κ with our DFT code's ε∞ haven't been compared with measurements.", "properties": {"density": {"bar": "met", "least_change_taken_as_resolved": "12%"}, "Young's modulus": {"bar": "missed, with an error in a change of 21% (23% among films), against a bar of 11% and 64% for predicting no change", "least_change_taken_as_resolved": "26%"}, "refractive index": {"bar": "missed, with an error in a change of 4.1% among films, against a bar of 3.5% and 19% for predicting no change", "least_change_taken_as_resolved": "7%"}, "dielectric constant κ": {"bar": "missed, with an error in a change of 37% (45% among films), against a bar of 15% and 90% for predicting no change", "least_change_taken_as_resolved": "57%"}, "mean bond length": {"bar": "missed, with an error in a change of 2.7% among films, against a bar of 2% and 22% for predicting no change", "least_change_taken_as_resolved": "4%"}, "mean coordination number": {"bar": "missed, with an error in a change of 13% (15% among films), against a bar of 10% and 69% for predicting no change", "least_change_taken_as_resolved": "17%"}}}, "atoms_in_the_cell": {"O": 64, "Sn": 28, "Zn": 8}, "density_g_per_cm3": 6.223, "youngs_modulus_gpa": 112.746, "mean_coordination": 5.444, "mean_bond_length_angstrom": 2.045, "formation_energy_ev_per_atom": -1.702, "static_dielectric_constant": 12.793, "refractive_index": 2.084, "bulk_modulus_gpa": 98.106, "shear_modulus_gpa": 43.083, "electronic_dielectric_constant": 4.136, "hse06_gap_between_levels_at_gamma_ev": 2.394, "failures": [], "structure_from_the_learned_potential": {"cubic_cell_side_angstrom": 10.934, "positions_angstrom": {"O": [[6.737, 4.635, 3.419], [5.574, 10.698, 0.814], [3.794, 8.546, 0.374], [5.288, 3.347, 7.966], [3.996, 0.692, 7.185], [0.089, 5.446, 0.422], [2.353, 2.619, 6.854], [3.49, 5.329, 9.906], [7.525, 0.894, 4.408], [6.459, 6.537, 1.563], [4.137, 5.33, 3.126], [10.621, 9.708, 9.681], [10.096, 4.225, 3.536], [0.068, 2.085, 2.573], [6.6, 4.858, 10.358], [6.027, 7.98, 10.047], [5.901, 5.922, 8.06], [3.965, 7.44, 4.82], [10.635, 10.519, 3.585], [8.044, 10.59, 9.865], [6.742, 0.803, 7.078], [4.846, 3.713, 1.056], [3.137, 1.445, 2.103], [0.187, 7.234, 7.841], [0.806, 4.684, 8.964], [9.779, 8.25, 5.487], [7.466, 3.325, 5.697], [3.647, 8.142, 7.73], [1.69, 10.631, 0.88], [7.841, 8.846, 1.428], [2.054, 4.089, 3.962], [1.477, 7.375, 10.386], [10.694, 8.719, 1.472], [1.741, 1.417, 4.488], [4.569, 2.752, 4.256], [0.318, 4.495, 6.11], [9.078, 5.246, 8.976], [9.604, 2.884, 0.064], [8.676, 5.046, 1.447], [2.186, 6.825, 2.064], [0.618, 1.751, 9.296], [6.117, 6.245, 5.587], [1.144, 0.004, 7.258], [8.751, 5.802, 5.978], [1.126, 7.195, 4.886], [7.982, 7.877, 7.932], [3.028, 10.581, 9.6], [9.925, 1.822, 5.065], [7.155, 2.423, 1.934], [9.322, 2.075, 8.016], [5.159, 8.458, 2.879], [10.107, 6.858, 3.13], [8.973, 7.374, 10.58], [6.639, 9.147, 6.14], [7.559, 7.388, 3.778], [9.03, 10.601, 7.048], [1.914, 3.877, 1.32], [1.934, 9.315, 3.155], [8.884, 0.356, 1.35], [6.4, 2.124, 10.044], [5.618, 10.281, 8.845], [4.34, 10.86, 4.603], [3.75, 2.077, 9.698], [3.111, 5.444, 6.236]], "Sn": [[10.654, 6.433, 6.146], [3.475, 1.55, 5.445], [10.215, 3.403, 9.214], [4.838, 3.894, 9.897], [7.377, 6.502, 9.373], [1.361, 0.482, 2.698], [7.396, 9.844, 8.003], [1.785, 8.635, 1.063], [10.473, 3.851, 1.572], [0.438, 3.066, 4.624], [4.173, 8.978, 9.371], [7.181, 0.958, 0.505], [9.356, 9.626, 0.242], [10.651, 6.515, 9.594], [5.701, 6.562, 3.555], [10.897, 8.569, 3.743], [6.792, 4.36, 1.392], [8.391, 1.591, 6.242], [8.577, 7.007, 1.923], [10.475, 0.204, 8.341], [7.855, 7.599, 5.767], [2.58, 6.036, 4.197], [4.517, 6.738, 6.743], [5.406, 1.366, 8.455], [2.335, 1.157, 8.36], [2.13, 5.622, 0.387], [5.822, 8.659, 1.041], [3.479, 3.371, 2.571]], "Zn": [[6.159, 10.615, 5.009], [9.223, 0.881, 3.255], [3.698, 9.194, 3.978], [6.503, 4.45, 6.879], [6.496, 2.581, 3.912], [1.908, 4.434, 7.368], [8.443, 4.628, 4.432], [3.519, 0.591, 0.375]]}}, "structure_relaxed_by_dft": {"cubic_cell_side_angstrom": 10.913, "positions_angstrom": {"O": [[6.721, 4.628, 3.414], [5.576, 10.685, 0.809], [3.789, 8.54, 0.387], [5.287, 3.342, 7.925], [3.978, 0.691, 7.17], [0.084, 5.454, 0.446], [2.325, 2.62, 6.834], [3.497, 5.332, 9.878], [7.518, 0.877, 4.392], [6.442, 6.528, 1.545], [4.132, 5.318, 3.116], [10.609, 9.665, 9.66], [10.088, 4.209, 3.542], [0.053, 2.07, 2.546], [6.608, 4.84, 10.329], [6.021, 7.97, 10.025], [5.873, 5.917, 8.056], [3.951, 7.431, 4.818], [10.601, 10.488, 3.573], [8.039, 10.566, 9.834], [6.714, 0.787, 7.036], [4.838, 3.716, 1.041], [3.134, 1.435, 2.098], [0.203, 7.232, 7.839], [0.816, 4.675, 8.978], [9.752, 8.244, 5.48], [7.459, 3.309, 5.678], [3.625, 8.127, 7.718], [1.658, 10.61, 0.868], [7.833, 8.837, 1.433], [2.043, 4.08, 3.939], [1.491, 7.369, 10.36], [10.67, 8.679, 1.468], [1.733, 1.414, 4.475], [4.56, 2.751, 4.249], [0.315, 4.494, 6.124], [9.066, 5.24, 8.95], [9.56, 2.891, 0.059], [8.664, 5.031, 1.46], [2.188, 6.8, 2.062], [0.604, 1.748, 9.29], [6.102, 6.221, 5.577], [1.138, 0.004, 7.241], [8.727, 5.785, 5.981], [1.121, 7.177, 4.882], [7.976, 7.853, 7.918], [3.01, 10.559, 9.58], [9.924, 1.802, 5.072], [7.138, 2.416, 1.927], [9.286, 2.075, 7.997], [5.156, 8.447, 2.886], [10.098, 6.832, 3.133], [8.952, 7.366, 10.565], [6.597, 9.106, 6.141], [7.552, 7.37, 3.765], [9.007, 10.57, 7.032], [1.915, 3.855, 1.296], [1.932, 9.294, 3.147], [8.883, 0.36, 1.335], [6.408, 2.122, 10.001], [5.603, 10.262, 8.827], [4.323, 10.849, 4.592], [3.746, 2.084, 9.676], [3.106, 5.424, 6.222]], "Sn": [[10.63, 6.431, 6.151], [3.462, 1.556, 5.435], [10.183, 3.403, 9.189], [4.844, 3.896, 9.856], [7.363, 6.489, 9.356], [1.349, 0.483, 2.685], [7.377, 9.811, 7.991], [1.788, 8.616, 1.066], [10.454, 3.836, 1.571], [0.442, 3.064, 4.648], [4.159, 8.961, 9.358], [7.182, 0.966, 0.492], [9.346, 9.605, 0.245], [10.633, 6.513, 9.585], [5.694, 6.545, 3.544], [10.879, 8.545, 3.74], [6.783, 4.354, 1.388], [8.375, 1.578, 6.225], [8.574, 6.995, 1.917], [10.448, 0.192, 8.331], [7.836, 7.58, 5.751], [2.572, 6.024, 4.181], [4.5, 6.73, 6.729], [5.395, 1.364, 8.425], [2.323, 1.16, 8.349], [2.128, 5.606, 0.375], [5.815, 8.644, 1.045], [3.476, 3.362, 2.556]], "Zn": [[6.136, 10.602, 5.032], [9.197, 0.88, 3.248], [3.69, 9.181, 3.98], [6.496, 4.461, 6.837], [6.484, 2.571, 3.908], [1.918, 4.44, 7.382], [8.433, 4.618, 4.422], [3.513, 0.596, 0.369]]}}, "run_times": ["melt and quench on the learned potential PET-MAD-S 1.6, 6 runs (98 to 100 atoms): 2,431 to 4,675 s each on 16 vCPUs (AMD EPYC, Intel Xeon).", "r²SCAN response to a field in our DFT code, 4 runs (98 to 100 atoms): 27 to 37 s each on one H100."]}